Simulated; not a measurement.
{"defect": "interstitial O", "place": "4.6 Å into the 4H-SiC from interface 1, the Si face, (0001), of 4H-SiC under SiO₂", "stack": "SiO₂ on the polar faces of 4H-SiC (model 3)", "series": ["interstitial O in a stack of SiO₂ on the polar faces of 4H-SiC (model 3), by its depth at interface 1, the Si face, (0001), of 4H-SiC under SiO₂"], "model": "The clean cell has 280 atoms and is 11.1 × 11.1 Å in the plane. It repeats 15 Å of 4H-SiC and 12 Å of amorphous SiO₂, with no vacuum. In the plane the 4H-SiC has r²SCAN's lattice constant (a = 3.078 Å). The film is one small, fully bonded network of about 2.2 g/cm³, which stands in for the glass. Interface 1 has 11 Si–O bonds to the film, with one C adatom on a hollow between three Si (the H3 site). Interface 2 has six C–Si and three C–O bonds to the film. The cell is one of 48 networks that were annealed by switching bonds under a model of springs, with eight H atoms on chosen sorts of site. The learned potential PET-MAD relaxed the lowest, and r²SCAN chose among eight for a low energy, a clean gap, a small field in the channel and a usual density. The cell was aged until 47 anneals and pushes with PET-MAD proposed nothing that r²SCAN put 0.01 eV lower. r²SCAN then relaxed its atoms and its period. A real interface has many local structures, and this is only one.", "method": "Plane-wave PAW DFT in our DFT code, with waves that fade out about a cutoff of 510 eV and end at 561, the one k-point (¼, ¼, ¼) and 0.01 eV of Gaussian smearing. The meta-GGA r²SCAN and the screened hybrid HSE06 each relaxed all the atoms, at a fixed lattice. The learned potential PET-MAD, which knows no charge, relaxed 68 starts near this site and proposed 32 forms. Rough neutral single points, and then the relaxed states' orbitals, suggested which charges could be stable with the Fermi level between about -0.3 and 3.4 eV on HSE06's scale below. No charge past ±4 was tried, nor past ±2 in a cell that differs from the clean one only by an O atom or an added H. r²SCAN relaxed the likeliest forms, and some that were built by rule, with the charge +1, 0, −1 or −2. In each charge that it held, it also relaxed any new form among the lowest two that another learned potential found from those forms and 32 or more distortions. That search had two rounds, whose starts and forms are counted together, repeats included. The second had more and other distortions, and handed up to twice as many forms to r²SCAN. HSE06 relaxed the lowest of them and further starts, with the charge +1, 0, −1 or −2. Each charge's lowest state was then solved again, in every functional, with a free spin and a search for lower electronic states. A charge counts only if it stays at the defect. Its periodic images are removed by this study's own solution of Komsa and Pasquarello's model, with a Gaussian charge and a fitted dipole between layers of calculated permittivity, lined up at the far atoms. As a check, HSE06 relaxed each state again in a cell of twice the area, without that search. A layer's band edges are calculated apart, in the same functional on a k-mesh, and lined up by the potential at its inner atoms. They are the bulk material's, and lack a thin layer's confinement, though a monolayer's are those of the lone sheet. A crystal's have r²SCAN's shift from spin–orbit coupling, which nothing else has, and a glass's lie in the tails of its bands. No energy has vibrations or temperature.", "known_errors": "Against 10 measured levels of dangling bonds at Si and SiC under SiO₂, HSE06 was 0.58 eV off on average (28% of the gap). That failed our check, as it did no better between like cases than predicting no change. On Si its +1/0 levels were on average 0.31 eV too low (28%), and its 0/−1 levels 0.13 eV too high (12%). On SiC those of a C adatom over a second-layer C, which may not be the measured centre, were 2.01 eV too high (62%). On the hollow site, which was tried afterwards, its +1/0 level was 0.43 eV too low (13%), and its 0/−1 level 0.92 eV too high (28%). Against 46 measured levels of main-group defects in bulk crystals, placed in the middle of such stacks' channels, HSE06 gave a value for 43, and was 0.13 eV off on average (7% of the gap). That missed our marks, but beat predicting no change between like cases. Against 24 measured levels of transition metals placed likewise, HSE06 was 0.18 eV off on average (13% of the gap). That passed our check. Against 9 measured levels in insulators, which are less surely assigned, HSE06 gave a value for 7, and was 0.54 eV off on average (8% of the insulator's calculated gap), mostly too low. That missed our marks, but beat predicting no change between like cases. Against 36 measured valence offsets at insulators, HSE06 was 0.73 eV off on average (36% of their size), mostly too low. That missed our marks, but beat predicting no change between like cases. HSE06's isotropic hyperfine couplings were a median of 22% from 9 measured ones. That missed our marks, but beat predicting no change between like cases. This stack's HSE06 barrier for holes from 4H-SiC into amorphous SiO₂, at its (0001) face, is 0.30 eV (11%) under the median of 4 laboratories' measurements, which span 1.1 eV. This stack's HSE06 barrier for electrons from the valence edge of 4H-SiC into amorphous SiO₂, at its (0001) face, is 1.05 eV (18%) under one laboratory's measurement. A 4×4 k-mesh moved r²SCAN's formation energies of seven defects by up to 0.03 eV (about 1%) in a stack on Si that is 12 Å wide, and a Si vacancy's by 0.18 eV (about 5%) in one of 11 Å. The search for forms had one round unless the method says two, and it can miss a lower one, above all in a glass. After one round, a harder search put some charge over 0.1 eV lower in r²SCAN in 18 of 70 random defects, by 0.55 eV on average (19% of those formation energies) and up to 1.3. After two, a third round did so in 8 of 50 others, by 0.47 eV on average (23% of those formation energies) and up to 1.0. A state with fewer than two unpaired electrons had our DFT code's light search for lower electronic states, and its standard one lowered none of 180 such states. In 139 defects, VASP's r²SCAN levels on the same structures differed by 0.02 eV on average (0.8% of the first layer's HSE06 gap).", "notes": ["At a level outside the gap of 4H-SiC, one of the two charges would in time give its carrier to those bands. It stays at the defect here, since this thin cell's gap is wider or its own atoms hold it."], "conventions": "Edges, levels and orbitals count from each functional's own valence edge of 4H-SiC, where that layer comes nearest to the defect. A formation energy has the Fermi level there, and exchanges atoms with O₂ molecules. Atoms keep their numbers in the clean stack. The near atoms' places count from the defect's centre, with z across the layers. Each is at its periodic image nearest that, so a bond may cross the cell's edge. An IAO charge is an atom's charge in our DFT code's intrinsic atomic orbitals. A distortion includes any shift of whole layers against each other, which so small a cell can exaggerate.", "band_edges_eV": {"HSE06": {"4H-SiC": {"valence": 0.0, "conduction": 3.13}, "amorphous SiO₂": {"valence": -2.46, "conduction": 5.01}}, "HISS": {"4H-SiC": {"valence": 0.0, "conduction": 3.67}, "amorphous SiO₂": {"valence": -2.83, "conduction": 5.71}}, "TASK": {"4H-SiC": {"valence": 0.0, "conduction": 2.96}, "amorphous SiO₂": {"valence": -2.24, "conduction": 6.26}}, "r²SCAN": {"4H-SiC": {"valence": 0.0, "conduction": 2.6}, "amorphous SiO₂": {"valence": -2.02, "conduction": 4.34}}, "G₀W₀ from HSE06, in the bulk crystal, on HSE06's scale, with no like correction to the defect's levels": {"known_error": "G₀W₀'s edges aren't shown to be better than the hybrids'. It has no vertex terms or vibrations, its gap of Si is 1.41 eV, or 26% over the 1.12 measured at room temperature, and a start from r²SCAN made seven crystals' gaps 6 to 15% narrower.", "4H-SiC": {"valence": -0.68, "conduction": 3.01}}}, "lowest held charges as the Fermi level rises through the gap of 4H-SiC": {"HSE06": ["0", "−2"], "HISS": ["0", "−2"], "TASK": ["0", "−2"], "r²SCAN": ["0", "−2"]}, "charge_transition_levels": [{"charges": "0/−1", "eV": {"HSE06": 3.46, "HISS": 3.94, "TASK": 3.28, "r²SCAN": 2.97}, "against 4H-SiC": {"over the conduction edge": ["HSE06", "HISS", "TASK", "r²SCAN"]}, "in_HSE06": {"both_charges_can_be_the_lowest": false, "mass_weighted_distortion_angstrom_root_u": 1.0, "from the edges of 4H-SiC, eV": {"over_valence": 3.46, "under_conduction": -0.32}, "from the edges of amorphous SiO₂, eV": {"over_valence": 5.92, "under_conduction": 1.55}, "at the fixed atoms of charge −1": {"vertical_level_eV": 3.03, "relaxation_energy_eV": 0.43}, "eV in a cell of twice the area": 3.4}}, {"charges": "0/−2", "eV": {"HSE06": 2.8, "HISS": 3.19, "TASK": 2.49, "r²SCAN": 2.34}, "against 4H-SiC": {"in the gap": ["HSE06", "HISS", "TASK", "r²SCAN"]}, "in_HSE06": {"both_charges_can_be_the_lowest": true, "mass_weighted_distortion_angstrom_root_u": 7.6, "note": "The two charges differ in their bonds, so the distortion and any relaxation energy include that rebonding, which may have a barrier.", "from the edges of 4H-SiC, eV": {"over_valence": 2.8, "under_conduction": 0.34}, "from the edges of amorphous SiO₂, eV": {"over_valence": 5.26, "under_conduction": 2.21}, "eV in a cell of twice the area": 2.8}}, {"charges": "−1/−2", "eV": {"HSE06": 2.14, "HISS": 2.43, "TASK": 1.7, "r²SCAN": 1.72}, "against 4H-SiC": {"in the gap": ["HSE06", "HISS", "TASK", "r²SCAN"]}, "in_HSE06": {"both_charges_can_be_the_lowest": false, "mass_weighted_distortion_angstrom_root_u": 7.5, "note": "The two charges differ in their bonds, so the distortion and any relaxation energy include that rebonding, which may have a barrier.", "from the edges of 4H-SiC, eV": {"over_valence": 2.14, "under_conduction": 1.0}, "from the edges of amorphous SiO₂, eV": {"over_valence": 4.6, "under_conduction": 2.87}, "at the fixed atoms of charge −2": {"vertical_level_eV": 0.72, "relaxation_energy_eV": 1.42}, "eV in a cell of twice the area": 2.2}}], "U = E(q+1) + E(q−1) − 2E(q), in eV, by q": {"−1": {"HSE06": -1.32, "HISS": -1.51, "TASK": -1.58, "r²SCAN": -1.25}}, "charge_states": [{"charge": "0", "formation_energy_eV": {"HSE06": 0.75, "HISS": 0.65, "r²SCAN": 0.65}, "in_HSE06": {"net_spin_moment_mu_B": 0, "atoms": [{"atom": "O281", "bonds_angstrom": {"C128": 1.389, "Si113": 1.585}, "bond_angles_degrees": [141.3], "iao_charge": -0.67}, {"atom": "Si113", "bonds_angstrom": {"O281": 1.585, "C101": 1.845, "C96": 1.845, "C95": 1.859}, "bond_angles_degrees": [87.1, 102.8, 113.5, 114.6, 116.6, 117.7], "iao_charge": 1.26, "iao_charge_in_the_clean_stack": 1.05}, {"atom": "C128", "bonds_angstrom": {"O281": 1.389, "Si146": 1.853, "Si141": 1.863, "Si140": 1.88}, "bond_angles_degrees": [80.4, 105.2, 111.3, 117.0, 117.1, 118.2], "iao_charge": -0.62, "iao_charge_in_the_clean_stack": -1.05}], "new_bonds_angstrom": {"Si113–O281": 1.59, "C128–O281": 1.39}, "broken_bonds_angstrom": {"Si113–C128": 2.81}, "largest_move_of_a_host_atom_angstrom": {"within 5 Å": 0.49, "beyond": 0.18}, "included_correction_for_periodic_images_eV": 0.0, "near_atoms_angstrom": {"O281": [0.0, 0.0, 0.0], "C128": [0.26, 0.43, 1.29], "Si113": [0.27, 0.39, -1.51], "Si140": [-0.17, -1.36, 1.65], "C95": [-0.16, -1.37, -1.94], "Si141": [-1.02, 1.74, 1.64], "C123": [-1.84, -1.78, 0.82], "C96": [-1.01, 1.69, -1.83], "Si146": [2.04, 0.92, 1.49], "Si108": [-1.82, -1.78, -1.12], "C127": [1.09, -2.51, 0.77], "C101": [2.0, 0.92, -1.84], "Si112": [1.1, -2.52, -1.15], "C124": [-2.67, 1.2, 0.86], "Si109": [-2.67, 1.18, -1.08], "C130": [3.27, -0.29, 0.73], "Si138": [-3.1, -0.53, 1.45]}}, "change of HSE06's formation energy in a cell of twice the area, eV": -0.02, "higher_forms_without_the_electronic_search": {"HSE06": [{"eV_higher": 0.15, "net_spin_moment_mu_B": 0, "new_bonds_angstrom": {"Si113–O281": 1.59, "C128–O281": 1.41, "Si146–O281": 2.01}, "broken_bonds_angstrom": {"Si113–C128": 2.84}}], "r²SCAN": [{"eV_higher": 0.03, "net_spin_moment_mu_B": 0, "new_bonds_angstrom": {"Si113–O281": 1.58, "C128–O281": 1.4}, "broken_bonds_angstrom": {"Si113–C128": 2.83}}, {"eV_higher": 0.15, "net_spin_moment_mu_B": 0, "new_bonds_angstrom": {"Si113–O281": 1.59, "C128–O281": 1.42, "Si146–O281": 2.01}, "broken_bonds_angstrom": {"Si113–C128": 2.85}}, {"eV_higher": 0.19, "net_spin_moment_mu_B": 0, "new_bonds_angstrom": {"Si108–O281": 1.58, "C123–O281": 1.4}, "broken_bonds_angstrom": {"Si108–C123": 2.82}}, {"eV_higher": 0.22, "net_spin_moment_mu_B": 0, "new_bonds_angstrom": {"C128–O281": 1.41, "Si141–O281": 1.58}, "broken_bonds_angstrom": {"C128–Si141": 2.81}}, {"eV_higher": 0.55, "net_spin_moment_mu_B": 0, "new_bonds_angstrom": {"C93–O281": 1.41, "Si108–O281": 1.59}, "broken_bonds_angstrom": {"C93–Si108": 2.81}}, {"eV_higher": 0.67, "net_spin_moment_mu_B": 0, "new_bonds_angstrom": {"C95–O281": 1.41, "Si113–O281": 1.58}, "broken_bonds_angstrom": {"C95–Si113": 2.8}}, {"eV_higher": 3.52, "net_spin_moment_mu_B": 2, "new_bonds_angstrom": {"Si108–O281": 1.85, "Si109–O281": 1.72, "Si113–O281": 1.85}}]}}, {"charge": "−1", "formation_energy_eV": {"HSE06": 4.21, "HISS": 4.59, "r²SCAN": 3.62}, "in_HSE06": {"net_spin_moment_mu_B": 1, "atoms": [{"atom": "O281", "bonds_angstrom": {"C128": 1.394, "Si113": 1.629}, "bond_angles_degrees": [140.5], "iao_charge": -0.69}, {"atom": "Si113", "bonds_angstrom": {"O281": 1.629, "C101": 1.86, "C96": 1.862, "C95": 1.873}, "bond_angles_degrees": [83.9, 100.1, 109.1, 116.0, 118.8, 120.0], "iao_charge": 1.09, "iao_charge_in_the_clean_stack": 1.05}, {"atom": "C128", "bonds_angstrom": {"O281": 1.394, "Si146": 1.849, "Si141": 1.859, "Si140": 1.877}, "bond_angles_degrees": [79.1, 107.2, 111.8, 116.7, 117.1, 117.7], "iao_charge": -0.62, "iao_charge_in_the_clean_stack": -1.05}], "new_bonds_angstrom": {"Si113–O281": 1.63, "C128–O281": 1.39}, "broken_bonds_angstrom": {"Si113–C128": 2.85}, "largest_move_of_a_host_atom_angstrom": {"within 5 Å": 0.5, "beyond": 0.15}, "hirshfeld_spins": {"Si113": 0.17, "Si81": 0.07, "Si86": 0.07, "Si80": 0.05}, "hyperfine_couplings_MHz": [{"atom": "Si113", "isotope": "Si-29", "isotropic": -72.8, "principal_values": [-111.4, -53.6, -53.5]}, {"atom": "C95", "isotope": "C-13", "isotropic": 42.8, "principal_values": [40.3, 40.5, 47.4]}, {"atom": "C96", "isotope": "C-13", "isotropic": 42.1, "principal_values": [40.5, 40.8, 44.9]}, {"atom": "O281", "isotope": "O-17", "isotropic": -40.7, "principal_values": [-42.1, -40.1, -39.9]}], "localised_orbitals": [{"eV": 3.19, "spin": "up", "filling": 1.0, "share_on_the_near_atoms": 0.41, "largest_shares": {"Si113": 0.16, "Si81": 0.06, "Si86": 0.06, "C95": 0.04}}], "included_correction_for_periodic_images_eV": 0.06, "near_atoms_angstrom": {"O281": [0.02, -0.03, -0.04], "C128": [0.27, 0.44, 1.24], "Si113": [0.26, 0.38, -1.6], "Si140": [-0.17, -1.35, 1.6], "C95": [-0.17, -1.41, -1.93], "Si141": [-1.02, 1.74, 1.61], "Si146": [2.04, 0.93, 1.47], "C123": [-1.84, -1.78, 0.81], "C96": [-1.03, 1.71, -1.8], "Si108": [-1.81, -1.78, -1.12], "C127": [1.09, -2.51, 0.77], "C101": [2.03, 0.93, -1.82], "Si112": [1.09, -2.52, -1.15], "C124": [-2.67, 1.2, 0.86], "Si109": [-2.67, 1.19, -1.08], "C130": [3.27, -0.29, 0.73], "Si138": [-3.1, -0.53, 1.44]}}, "change of HSE06's formation energy in a cell of twice the area, eV": -0.08, "higher_forms_without_the_electronic_search": {"HSE06": [{"eV_higher": 0.12, "net_spin_moment_mu_B": 1, "new_bonds_angstrom": {"Si113–O281": 1.64, "C128–O281": 1.42, "Si146–O281": 1.97}, "broken_bonds_angstrom": {"Si113–C128": 2.88}}], "r²SCAN": [{"eV_higher": 0.04, "net_spin_moment_mu_B": 1, "new_bonds_angstrom": {"Si113–O281": 1.63, "C128–O281": 1.4}, "broken_bonds_angstrom": {"Si113–C128": 2.87}}, {"eV_higher": 0.11, "net_spin_moment_mu_B": 1, "new_bonds_angstrom": {"Si113–O281": 1.64, "C128–O281": 1.43, "Si146–O281": 1.97}, "broken_bonds_angstrom": {"Si113–C128": 2.89}}, {"eV_higher": 0.17, "net_spin_moment_mu_B": 1, "new_bonds_angstrom": {"Si108–O281": 1.62, "C123–O281": 1.4}, "broken_bonds_angstrom": {"Si108–C123": 2.86}}, {"eV_higher": 0.79, "net_spin_moment_mu_B": 1, "new_bonds_angstrom": {"Si108–O281": 1.73, "Si109–O281": 1.73, "Si113–O281": 1.84}}]}}, {"charge": "−2", "formation_energy_eV": {"HSE06": 6.35, "HISS": 7.02, "r²SCAN": 5.34}, "in_HSE06": {"net_spin_moment_mu_B": 0, "atoms": [{"atom": "O281", "bonds_angstrom": {"Si109": 1.717, "Si113": 1.725, "Si108": 1.725}, "bond_angles_degrees": [110.8, 111.6, 112.1], "iao_charge": -0.97}], "new_bonds_angstrom": {"Si108–O281": 1.73, "Si109–O281": 1.72, "Si113–O281": 1.73}, "largest_move_of_a_host_atom_angstrom": {"within 5 Å": 0.18, "beyond": 0.06}, "localised_orbitals": [{"eV": 0.9, "spin": "both", "filling": 1.0, "share_on_the_near_atoms": 0.72, "largest_shares": {"O281": 0.26, "C93": 0.09, "C96": 0.08, "C128": 0.06}}], "included_correction_for_periodic_images_eV": 0.34, "near_atoms_angstrom": {"C128": [0.34, 0.43, 0.88], "Si113": [0.14, 0.39, -1.08], "O281": [-1.44, -0.05, -0.56], "Si140": [-0.16, -1.32, 1.45], "C95": [-0.06, -1.38, -1.85], "Si141": [-0.98, 1.67, 1.47], "Si146": [2.02, 0.91, 1.4], "Si108": [-1.83, -1.65, -1.09], "C96": [-0.96, 1.79, -1.82], "C123": [-1.88, -1.86, 0.86], "C101": [1.95, 0.91, -1.76], "C127": [1.12, -2.54, 0.75], "Si112": [1.14, -2.55, -1.16], "Si109": [-2.62, 1.09, -1.06], "C124": [-2.74, 1.24, 0.91], "C130": [3.3, -0.3, 0.73], "Si138": [-3.11, -0.54, 1.44]}}, "change of HSE06's formation energy in a cell of twice the area, eV": -0.02, "higher_forms_without_the_electronic_search": {"r²SCAN": [{"eV_higher": 1.63, "net_spin_moment_mu_B": 0, "new_bonds_angstrom": {"Si113–O281": 1.67, "C128–O281": 1.41, "Si140–O281": 2.09}, "broken_bonds_angstrom": {"Si113–C128": 2.9}}, {"eV_higher": 1.67, "net_spin_moment_mu_B": 0, "new_bonds_angstrom": {"Si113–O281": 1.67, "C128–O281": 1.41}, "broken_bonds_angstrom": {"Si113–C128": 2.9}}, {"eV_higher": 1.71, "net_spin_moment_mu_B": 0, "new_bonds_angstrom": {"Si113–O281": 1.69, "C128–O281": 1.44, "Si146–O281": 1.93}, "broken_bonds_angstrom": {"Si113–C128": 2.94}}]}}], "to_add_to_HSE06's_formation_energies_eV": {"with O from amorphous SiO₂ that is in equilibrium with the element Si": 4.29}, "charges_tried_and_not_held": {"HSE06": {"+1": "a hole lay in the stack's own filled states, wholly or in part"}, "r²SCAN": {"+1": "a hole lay in the stack's own filled states, wholly or in part"}}, "agreement_of_the_functionals": {"formation_energies_of_one_sign": "3 of 3"}, "run_times": ["r²SCAN relaxation in our DFT code, 21 runs (280 to 281 atoms): 40 to 339 s each on 16 vCPUs (AMD EPYC, AMD EPYC 9755, Intel Xeon).", "search of the defect's forms with the learned potential PET-MAD, 2 runs (281 atoms): 508 to 644 s each on 16 vCPUs (AMD EPYC).", "r²SCAN single point with a search for lower states in our DFT code, 4 runs (280 to 281 atoms): 90 to 255 s each on 16 vCPUs (AMD EPYC, Intel Xeon).", "r²SCAN rough single points on the proposed forms in our DFT code, 8 runs (281 atoms): 61 to 253 s each on 16 vCPUs (AMD EPYC, Intel Xeon).", "relaxations with a learned potential, and not DFT, 6 runs (281 atoms): 7 to 14 s each on one shared H100.", "HSE06 relaxation in our DFT code, 8 runs (280 to 281 atoms): 251 to 4,857 s each on 16 vCPUs (AMD EPYC, Intel Xeon).", "HSE06 single point with a search for lower states in our DFT code (280 atoms): 31 s on one H200.", "HSE06 single point with a search for lower states in our DFT code, 5 runs (281 atoms): 454 to 1,870 s each on 32 vCPUs (AMD EPYC, Intel Xeon).", "HISS single point with a search for lower states in our DFT code, 3 runs (281 atoms): 688 to 904 s each on 32 vCPUs (AMD EPYC, Intel Xeon).", "HISS single point with a search for lower states in our DFT code (280 atoms): 70 s on one H200.", "TASK single point with a search for lower states in our DFT code, 4 runs (280 to 281 atoms): 89 to 375 s each on 16 vCPUs (AMD EPYC, Intel Xeon).", "HSE06 relaxation in our DFT code (560 atoms): 70 s on one H200.", "HSE06 relaxation in our DFT code, 3 runs (561 atoms): 36 to 85 s each on one H100."]}